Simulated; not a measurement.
{"formula": "Y(CN2)F", "space_group": "P2_1/m", "property": "band gap", "method": {"name": "HSE06, without phonons or spin–orbit coupling, but for the values that name the coupling", "program": "dft", "known_error": "In our tests on ten ionic halides to which it gave 4 to 6 eV, HSE06 was 1.1 to 2.6 eV narrower than the measured band gap."}, "notes": ["Coordinates of k are in the reciprocal axes of the conventional cell."], "values": {"band_gap_eV": 4.56, "gap_type": "direct", "valence_top_at": "zone-boundary point k = (0.5, 0, 0)", "conduction_bottom_at": "zone-boundary point k = (0.5, 0, 0)", "least_direct_gap_eV": 4.56, "band_gap_with_spin_orbit_eV": 4.56}, "structure": {"cell": {"a": 5.421, "b": 3.504, "c": 6.452, "beta": 97.38}, "sites": [["Y", "2e", 0.1443, 0.25, 0.2687], ["C", "2e", 0.3517, 0.25, 0.8318], ["N", "2e", 0.1381, 0.25, 0.8803], ["N", "2e", 0.5595, 0.25, 0.7831], ["F", "2e", 0.8346, 0.25, 0.4867]], "relaxed_in": "r²SCAN", "starting_structure": "a calculated one from the Alexandria database"}, "ground_state": {"method": "r²SCAN", "program": "dft", "energy_above_hull_meV_per_atom": 12, "band_gap_eV": 3.73, "magnetic_order": "none"}, "notes_on_the_results": {"notes": ["The valence bands are as high at the zone-boundary point k = (0.5, 0, −0.5), to within 0.01 eV.", "Spin–orbit coupling doesn't change the gap in r²SCAN on this structure, and so is taken not to change HSE06's."]}, "run_times": {"this_property": ["HSE06 single point with band energies (10 atoms, 48 k-points, bands at 1 k-point): 11 s on 16 vCPUs (AMD EPYC).", "r²SCAN+SOC single point with band energies (10 atoms, 80 k-points, with a search for the band edges over many further k-points): 7 s on 16 vCPUs (AMD EPYC).", "Together these used 4.8 vCPU-minutes.", "Of these, the runs added for a study of the band edges with spin–orbit coupling (methods run: r²SCAN+SOC) used 1.9 vCPU-minutes.", "A calculation may also rest on runs that weren't added for it."]}}